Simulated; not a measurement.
{"material": "amorphous SiO₂/largely crystalline HfO₂ with an oxide layer of 75% B and 25% Ti", "family": "dipole layers between amorphous silica and largely crystalline hafnia", "design": {"dopant": "B", "codopant": "Ti", "share": 25}, "added_cations_1e14_per_cm2": {"B": 5.44, "Ti": 1.81}, "method": "Learned potentials made this structure. NEP89 quenched the two films, and PET-MAD relaxed them, and then, with every mass set to 25 u, melted the middle of the stack at 5000 K, held it at 3200 K for 4.5 ps, cooled it to 1400 K in 9 ps and then to 100 K, and relaxed it. r²SCAN at 500 eV (PAW, Γ point, dipole correction) then relaxed it for up to 12 steps, towards 0.12 eV/Å. Atoms tagged 0 stayed where the potentials put them, and those tagged 2 moved as one body. The undoped stacks' and crystalline oxides' values were calculated beforehand in the DFT code, with the same PAW files. A threshold shift is the vacuum step of a blank, which is the same stack with a layer of HfO₂, less this stack's.", "check_against_measurements": "This method missed its check: for six elements, differences between mean shifts were 0.32 V off, where 0.25 was allowed and predicting no change gives 0.44. That supports a large change's direction, and not its size. The other quantities are unchecked. No measured shift was compared for B. Measured with Ti alone, in other stacks: about +0.25 V for 1 nm of its oxide (Maeng et al., Applied Physics Letters 96, 082905, 2010).", "limits": "There is no silicon channel, gate metal or fixed charge, and the layer was put at the interface by hand. The potentials have no explicit long-range electrostatics. PET-MAD's energies favour large dipoles more than r²SCAN's do, so it probably exaggerates differences between layers. The slab's free faces can set its gap. The melt's height is fixed by an assumed volume for each oxide, which the added thickness mostly repeats.", "note": "This is one small glass. Its step scatters from glass to glass by 0.6 to 1.2 V, depending on the layer, so only the mean of many is a prediction. A state's shares are as the DFT code divides it among the atoms, and another division would give other shares.", "zero_of_the_shifts": "The blank only adds HfO₂ to HfO₂, which should shift nothing, yet its vacuum step lies 0.26 ± 0.05 V from that of the stack with no layer, for an unknown cause. So the zero of these shifts is unsure by about that much, and those from the blank were mostly more negative than the measured ones. This layer's mean shift is negative from the blank and positive from the stack with no layer, so the calculation doesn't show which way it moves a threshold.", "threshold_shift_of_all_cells_V": {"mean": -0.088, "standard_error": 0.072, "cells": 128, "mean_from_the_stack_with_no_layer": 0.177}, "r2SCAN": {"vacuum_step_hafnia_less_silica_eV": -2.836, "slab_gap_eV": 2.275, "highest_filled_state_shares": {"O": 0.96, "Si": 0.04, "Hf": 0.0, "B": 0.0, "Ti": 0.0}, "lowest_empty_state_shares": {"O": 0.33, "Si": 0.0, "Hf": 0.66, "B": 0.01, "Ti": 0.0}, "threshold_shift_V": 1.453, "largest_force_left_eV_per_angstrom": 0.076, "dopants": {"B": {"effective_coordination_number": 2.96, "oxygen_bond_angstrom": 1.369, "share_of_its_oxygens_on_Si": 0.22, "share_of_its_oxygens_on_Hf": 0.67}, "Ti": {"effective_coordination_number": 4.13, "oxygen_bond_angstrom": 1.845, "share_of_its_oxygens_on_Si": 0.33, "share_of_its_oxygens_on_Hf": 0.56}}, "Si_O_Si_bridges": 43, "oxygens_on_one_Si": 11, "O_O_bonds": 0}, "structure_from_the_learned_potentials": {"cell_angstrom": [10.5, 10.5, 29.0], "elements": "O O O O O O O O Si O Si O O O Si O Si O O Si O Si O O Si Si Si O O O Si O O O Si O Si O O O Si O O O O O O O O Si Si Si Si O Si O O O O Si O O Si O Si O Si O O O Si Si Hf O O Hf Hf O O O O Hf O O O O O Hf O Hf O O O O Hf O O Hf O Hf O Hf O O O O O O Hf O O O O Hf Hf Hf O Hf O O Hf O O O Hf O Hf O O O Hf Hf O O Hf O Hf O O O Hf O Hf O O O O O B O B B B O Ti O O O B Ti O O B O O", "tags": "001010101101101100101000000111100101010101101000101000101111001110101011212122221212212111121121211212122211222212112122112122122122112111121211111111111111111111111", "positions_angstrom": [[5.346, 7.885, 5.657], [6.791, 5.822, 6.058], [6.684, 0.302, 13.084], [0.037, 2.566, 6.873], [7.879, 7.662, 12.37], [3.437, 4.273, 8.292], [8.718, 5.242, 12.913], [1.665, 0.792, 5.905], [3.392, 9.843, 10.622], [6.956, 1.643, 10.304], [1.586, 2.216, 6.667], [7.837, 4.994, 10.533], [0.163, 9.109, 11.082], [2.336, 8.826, 7.403], [8.015, 0.553, 9.664], [1.841, 3.206, 10.276], [7.77, 0.373, 6.506], [4.191, 5.452, 6.034], [6.382, 6.039, 13.929], [1.474, 7.513, 7.88], [5.352, 2.325, 12.281], [8.383, 5.905, 6.327], [7.542, 0.557, 8.101], [5.347, 9.317, 7.854], [9.937, 8.491, 6.117], [5.214, 8.133, 8.968], [2.143, 9.734, 6.042], [10.303, 3.754, 12.022], [5.729, 8.887, 12.156], [3.904, 8.496, 9.853], [0.473, 0.121, 10.566], [5.153, 6.782, 8.053], [8.458, 3.424, 8.192], [2.224, 3.027, 12.874], [2.932, 2.97, 9.107], [4.67, 0.315, 10.598], [5.375, 6.476, 6.456], [7.835, 9.729, 10.599], [8.534, 5.994, 7.952], [1.769, 7.259, 12.163], [9.028, 3.075, 6.694], [7.632, 6.161, 17.367], [10.013, 4.704, 9.731], [8.937, 9.77, 6.207], [10.022, 6.591, 11.298], [9.098, 7.178, 5.58], [3.725, 9.862, 5.601], [1.899, 6.135, 7.1], [9.679, 0.666, 9.68], [8.52, 4.809, 9.063], [7.032, 8.504, 11.266], [2.922, 4.879, 6.861], [5.168, 9.394, 6.225], [10.449, 7.977, 7.572], [8.82, 5.989, 16.259], [0.84, 8.941, 5.338], [6.434, 7.764, 9.962], [0.652, 1.282, 11.681], [2.011, 10.445, 9.958], [1.152, 2.83, 11.686], [6.382, 10.398, 5.792], [2.355, 1.893, 8.054], [0.713, 7.573, 10.936], [4.381, 2.632, 9.799], [6.321, 1.851, 13.517], [8.192, 1.866, 5.998], [5.371, 1.776, 10.742], [2.261, 3.598, 6.069], [1.45, 7.323, 9.501], [8.988, 4.465, 5.843], [9.419, 5.067, 11.271], [7.872, 6.512, 13.522], [3.913, 2.477, 23.237], [5.109, 9.479, 14.335], [2.624, 4.23, 23.607], [5.622, 9.539, 18.84], [1.247, 4.229, 22.137], [0.125, 9.479, 21.84], [7.905, 5.972, 21.646], [7.9, 9.474, 21.646], [3.859, 4.12, 19.46], [3.91, 9.477, 23.237], [8.598, 6.952, 14.926], [5.378, 5.978, 21.839], [5.064, 7.727, 23.658], [10.213, 6.356, 17.05], [2.651, 9.477, 21.654], [8.509, 3.006, 19.77], [4.618, 6.205, 15.552], [3.726, 7.402, 16.821], [6.564, 7.876, 20.004], [7.869, 7.726, 23.598], [5.245, 8.662, 16.87], [2.398, 6.216, 17.943], [1.247, 7.73, 22.139], [1.444, 7.508, 20.01], [2.619, 0.727, 23.608], [1.851, 9.376, 19.203], [5.56, 1.574, 14.988], [3.915, 5.977, 23.235], [1.401, 4.598, 19.948], [6.498, 4.229, 22.132], [9.116, 7.34, 19.537], [10.31, 7.73, 23.662], [5.066, 4.228, 23.659], [2.621, 7.73, 23.61], [0.879, 3.908, 14.611], [6.847, 4.138, 19.949], [9.158, 9.477, 23.23], [2.655, 5.981, 21.653], [0.128, 2.48, 21.841], [5.374, 9.479, 21.842], [9.202, 4.795, 19.324], [9.16, 2.478, 23.23], [7.401, 6.105, 19.294], [9.44, 3.524, 14.109], [5.061, 0.728, 23.661], [4.284, 2.385, 16.441], [7.868, 0.73, 23.594], [10.308, 0.728, 23.658], [9.625, 0.165, 15.512], [5.146, 0.601, 17.351], [7.871, 4.231, 23.607], [10.448, 9.483, 18.92], [6.491, 0.729, 22.129], [7.902, 2.486, 21.646], [8.578, 9.348, 19.569], [0.13, 5.98, 21.846], [10.312, 4.227, 23.66], [7.695, 10.254, 15.587], [1.245, 0.729, 22.137], [9.16, 5.976, 23.232], [10.317, 1.022, 17.118], [5.24, 3.75, 17.496], [6.494, 7.729, 22.128], [7.421, 9.343, 18.05], [3.289, 6.192, 19.682], [2.824, 2.115, 17.76], [1.767, 0.734, 20.003], [2.653, 2.475, 21.655], [0.184, 6.132, 18.926], [5.375, 2.479, 21.841], [2.137, 2.682, 19.429], [5.149, 5.859, 18.696], [0.545, 9.297, 15.311], [9.896, 1.574, 14.312], [3.074, 9.514, 12.191], [7.571, 2.787, 13.708], [9.983, 1.475, 18.312], [3.091, 3.106, 15.079], [2.045, 3.37, 14.22], [4.842, 4.484, 18.538], [5.099, 6.31, 14.279], [8.807, 1.125, 19.004], [5.947, 10.191, 15.874], [2.14, 8.998, 17.164], [6.45, 0.397, 20.048], [8.853, 4.465, 15.744], [5.823, 9.749, 13.195], [2.993, 8.006, 13.191], [3.822, 8.266, 19.101], [2.565, 8.053, 15.137], [1.649, 8.838, 15.867], [4.228, 6.722, 13.287], [0.07, 2.569, 18.919]]}, "structure_after_r2SCAN": {"cell_angstrom": [10.5, 10.5, 29.0], "elements": "O O O O O O O O Si O Si O O O Si O Si O O Si O Si O O Si Si Si O O O Si O O O Si O Si O O O Si O O O O O O O O Si Si Si Si O Si O O O O Si O O Si O Si O Si O O O Si Si Hf O O Hf Hf O O O O Hf O O O O O Hf O Hf O O O O Hf O O Hf O Hf O Hf O O O O O O Hf O O O O Hf Hf Hf O Hf O O Hf O O O Hf O Hf O O O Hf Hf O O Hf O Hf O O O Hf O Hf O O O O O B O B B B O Ti O O O B Ti O O B O O", "tags": "001010101101101100101000000111100101010101101000101000101111001110101011212122221212212111121121211212122211222212112122112122122122112111121211111111111111111111111", "positions_angstrom": [[5.346, 7.885, 5.657], [6.791, 5.822, 6.058], [6.682, 0.476, 13.036], [0.037, 2.566, 6.873], [7.971, 7.769, 12.267], [3.437, 4.273, 8.292], [8.762, 5.346, 12.879], [1.665, 0.792, 5.905], [3.435, 9.9, 10.581], [6.998, 1.735, 10.263], [1.586, 2.216, 6.667], [7.854, 5.005, 10.535], [0.167, 9.151, 10.999], [2.336, 8.826, 7.403], [8.056, 0.634, 9.634], [1.862, 3.21, 10.295], [7.77, 0.373, 6.506], [4.191, 5.452, 6.034], [6.415, 6.169, 13.78], [1.474, 7.513, 7.88], [5.34, 2.443, 12.186], [8.383, 5.905, 6.327], [7.542, 0.557, 8.101], [5.347, 9.317, 7.854], [9.937, 8.491, 6.117], [5.214, 8.133, 8.968], [2.143, 9.734, 6.042], [10.277, 3.778, 12.004], [5.812, 8.98, 12.175], [3.917, 8.515, 9.868], [0.5, 0.166, 10.518], [5.153, 6.782, 8.053], [8.458, 3.424, 8.192], [2.162, 3.069, 12.901], [2.932, 2.97, 9.107], [4.745, 0.337, 10.559], [5.375, 6.476, 6.456], [7.866, 9.832, 10.58], [8.534, 5.994, 7.952], [1.73, 7.354, 12.169], [9.028, 3.075, 6.694], [7.609, 6.548, 17.233], [10.029, 4.708, 9.702], [8.937, 9.77, 6.207], [10.046, 6.617, 11.239], [9.098, 7.178, 5.58], [3.725, 9.862, 5.601], [1.899, 6.135, 7.1], [9.719, 0.741, 9.635], [8.52, 4.809, 9.063], [7.069, 8.603, 11.218], [2.922, 4.879, 6.861], [5.168, 9.394, 6.225], [10.449, 7.977, 7.572], [8.792, 6.226, 16.151], [0.84, 8.941, 5.338], [6.459, 7.83, 9.947], [0.663, 1.289, 11.673], [2.049, 10.496, 9.932], [1.128, 2.843, 11.685], [6.382, 10.398, 5.792], [2.355, 1.893, 8.054], [0.719, 7.617, 10.897], [4.392, 2.63, 9.742], [6.303, 2.029, 13.431], [8.192, 1.866, 5.998], [5.408, 1.821, 10.676], [2.261, 3.598, 6.069], [1.489, 7.333, 9.496], [8.988, 4.465, 5.843], [9.443, 5.098, 11.228], [7.909, 6.639, 13.411], [3.797, 3.104, 23.041], [5.139, 9.658, 14.312], [2.508, 4.857, 23.411], [5.608, 10.12, 18.794], [1.132, 4.856, 21.941], [0.01, 10.106, 21.644], [7.789, 6.599, 21.45], [7.784, 10.101, 21.45], [3.765, 4.703, 19.265], [3.794, 10.104, 23.042], [8.613, 7.143, 14.798], [5.263, 6.605, 21.643], [4.948, 8.354, 23.462], [10.176, 6.642, 16.921], [2.536, 10.104, 21.458], [8.35, 3.564, 19.55], [4.717, 6.563, 15.418], [3.88, 7.75, 16.691], [6.478, 8.411, 19.841], [7.754, 8.353, 23.402], [5.354, 9.031, 16.894], [2.351, 6.797, 17.797], [1.131, 8.357, 21.943], [1.379, 8.107, 19.831], [2.503, 1.354, 23.412], [1.891, 9.953, 19.005], [5.52, 1.814, 14.897], [3.8, 6.604, 23.039], [1.325, 5.185, 19.788], [6.383, 4.855, 21.936], [9.075, 7.874, 19.356], [10.194, 8.357, 23.466], [4.95, 4.854, 23.463], [2.506, 8.357, 23.414], [0.834, 4.072, 14.601], [6.706, 4.739, 19.762], [9.042, 10.104, 23.034], [2.539, 6.608, 21.457], [0.012, 3.106, 21.645], [5.258, 10.106, 21.646], [9.122, 5.336, 19.303], [9.044, 3.105, 23.034], [7.345, 6.675, 19.139], [9.403, 3.691, 14.089], [4.946, 1.355, 23.465], [4.306, 2.734, 16.369], [7.752, 1.357, 23.399], [10.192, 1.355, 23.463], [9.615, 0.41, 15.454], [5.104, 0.973, 17.249], [7.755, 4.857, 23.412], [10.507, 9.936, 18.579], [6.375, 1.356, 21.933], [7.786, 3.113, 21.45], [8.721, 9.899, 19.429], [0.015, 6.607, 21.65], [10.197, 4.853, 23.465], [7.691, 10.452, 15.48], [1.129, 1.356, 21.941], [9.044, 6.603, 23.036], [10.072, 1.545, 16.971], [5.179, 4.21, 17.353], [6.378, 8.356, 21.933], [7.464, 10.006, 18.039], [3.23, 6.802, 19.527], [2.838, 2.488, 17.694], [1.586, 1.322, 19.833], [2.538, 3.102, 21.459], [0.144, 6.652, 18.791], [5.26, 3.106, 21.645], [2.039, 3.245, 19.236], [5.014, 6.429, 18.376], [0.618, 9.639, 15.297], [9.857, 1.73, 14.174], [3.119, 9.622, 12.163], [7.539, 2.972, 13.665], [9.939, 2.032, 18.192], [3.098, 3.428, 15.031], [2.005, 3.545, 14.198], [4.734, 5.022, 18.32], [5.148, 6.528, 14.118], [8.936, 1.611, 19.101], [5.952, 10.491, 15.777], [2.343, 9.517, 17.016], [6.26, 1.166, 19.883], [8.782, 4.669, 15.737], [5.866, 9.891, 13.166], [2.98, 8.116, 13.135], [3.806, 8.849, 19.123], [2.611, 8.351, 15.061], [1.774, 9.222, 15.784], [4.26, 6.867, 13.131], [0.008, 3.203, 18.64]]}, "run_times": ["melt and quench of 2 cells with the learned potential PET-MAD, 64 runs (165 atoms): 2,406 to 5,073 s each on 4 vCPUs (AMD EPYC, Intel Xeon).", "r²SCAN relaxation, 128 runs (165 atoms): 118 to 1,093 s each on 16 vCPUs (AMD EPYC, Intel Xeon).", "HSE06 single point, 4 runs (165 atoms): 463 to 652 s each on 16 vCPUs (AMD EPYC, Intel Xeon)."]}